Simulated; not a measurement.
{"formula": "Ca3AuGe3", "space_group": "C2/m", "property": "plasma frequency and Fermi velocity", "method": {"name": "r²SCAN", "program": "The DFT code and BoltzTraP2 26.3.1", "known_error": "In our tests on 28 metals, its plasma frequencies missed the measured ones by 13% in the median and were mostly too high, most of all in the magnets Fe and FeSn, at 1.7 and 2.6 times the measured."}, "notes": ["BoltzTraP2 interpolated the bands from 507 irreducible k-points. The sums over the Fermi surface are at 300 K, without spin–orbit coupling. The plasma frequency is Drude's, unscreened. All electrons are taken to have one mean free path λ, which isn't calculated. Correlations that make electrons heavier are left out."], "structure": {"cell": {"a": 10.723, "b": 4.492, "c": 14.444, "beta": 110.87}, "sites": [["Ca", "4i", 0.0501, 0, 0.3831], ["Ca", "4i", 0.0995, 0, 0.9225], ["Ca", "4i", 0.2464, 0, 0.2273], ["Au", "4i", 0.2404, 0, 0.6153], ["Ge", "4i", 0.3759, 0, 0.4592], ["Ge", "4i", 0.3912, 0, 0.9253], ["Ge", "4i", 0.4631, 0, 0.7738]], "relaxed_in": "r²SCAN", "starting_structure": "a calculated one from the Alexandria database"}, "values": {"plasma_frequency_eV": 2.63, "rms_fermi_velocity_1e5_m_per_s": 5.11, "resistivity_times_mean_free_path_1e-16_ohm_m2": 38.7, "lowest_plasma_frequency_eV": 1.41, "highest_plasma_frequency_eV": 3.65, "resistivity_times_mean_free_path_along_best_axis_1e-16_ohm_m2": 22.1, "resistivity_times_mean_free_path_along_worst_axis_1e-16_ohm_m2": 120}, "ground_state": {"method": "r²SCAN", "program": "dft", "energy_above_hull_meV_per_atom": 0, "magnetic_order": "none"}, "notes_on_the_results": {"notes": ["The plasma frequency is 3.65 eV along b, 2.33 at 7° from a and 1.41 at 7° from the normal to the ab plane, with a root mean square of 2.63. On their own k-mesh, these sums have 0.23 states per eV and atom at the Fermi level.", "The resistivity times λ is 22.1 × 10⁻¹⁶ Ω m² along b, 41.5 at 6° from a and 120 at 6° from the normal to the ab plane, with a harmonic mean of 38.7."]}, "run_times": {"this_property": ["r²SCAN single point with band energies, 5 runs (14 atoms, 144 k-points): from 18 s (bands at 82 k-points) to 62 s (bands at 507 k-points) on 16 vCPUs (AMD EPYC), summing to 3.5 min.", "BoltzTraP2, band interpolation and Boltzmann transport, 3 runs (14 atoms): from 2 s (5 bands, 82 irreducible k-points) to 3 s (6 bands, 507 irreducible k-points) on 4 vCPUs (Intel Xeon), summing to 7 s.", "Together these used 56 vCPU-minutes."]}}